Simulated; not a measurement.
{"material": "amorphous Zr₀.₈Al₀.₂O₁.₉ on 4H-SiC", "family": "amorphous insulators on GaN and silicon carbide", "design": {"channel": "4H-SiC", "host": "Zr", "guest": "Al", "share": 0.2, "nitrogen": 0}, "what": "one cell of amorphous Zr₀.₈Al₀.₂O₁.₉", "formula": "Al8Zr32O76", "method": "Quenched from the melt with the learned potential PET-MAD, which also gave the vibrations, and relaxed with its cell in r²SCAN (our DFT code). The gap with vibrations is from one snapshot, so its difference from the gap at rest is noisy. A gap is at Γ. It passes over one filled level for every 20 anions, and up to as many empty ones that are spread over fewer than ten atoms. The optical permittivity is from r²SCAN in VASP.", "check_against_measurements": {"summary": "Barriers for holes were compared with 18 photoemission values from three groups, mostly of simple oxides on GaN. A change of insulator within one group's values was 0.63 eV off, against 1.03 eV for predicting no change, but among the metal oxides alone it was hardly better than predicting no change. Barriers for electrons failed the same check (1.6 eV off, no better than no change), and oxynitrides, the interface's own dipole and the other properties are unchecked.", "properties": {"barrier for holes": {"bar": "missed, with an error in a change of 0.63 eV, where 0.5 was allowed and predicting no change gives 1.03", "least_change_taken_as_resolved": "0.65 eV"}}, "failed": {"barrier for electrons": "an error in a change of 1.63 eV, against a bar of 0.50 and 1.60 for predicting no change"}}, "known_limit": "Against 12 measured cases on GaN and SiC, ten of this method's conduction edges were within about 0.8 eV, as often high as low. MgO's was about 3 eV too low, and that of an oxide of Al and Ti 1.5 eV too high. So a change in the barrier for electrons between insulators was no better than predicting none.", "caveats": ["By our own rule, a cell is partly crystallised if its cations' strongest Bragg peak is over half a perfect crystal's. Glassy ones have 0.15 to 0.4 of it, and some lie between.", "The hybrid's gaps of these glasses can miss those of real films by about 2 eV either way. Silica's is 9.9 eV against a measured 8.9 (Afanas'ev and Stesmans, 2000), and MgO's barriers on GaN are 2.3 eV for holes and 0.1 for electrons, against a measured 1.2 and 2.8 (Supardan and colleagues, 2019)."], "quench_ps": 13.8, "partly_crystallised": false, "density_g_cm3": 4.829, "optical_permittivity_zz": 4.142, "gap_ev": {"r2scan": 4.253, "hse06": 5.356, "dielectric_dependent_pbe0": 6.04, "dielectric_dependent_pbe0_with_vibrations": 5.628}, "cations": {"Al": {"anions_around": 4.125, "median_bond_angstrom": 1.776}, "Zr": {"anions_around": 6.531, "median_bond_angstrom": 2.135}}, "largest_force_left_ev_angstrom": 0.045, "structure_from_learned_potential": {"lattice_angstrom": [[11.43, 0.0, 0.0], [0.0, 11.43, 0.0], [0.0, 0.0, 11.43]], "sites_fractional": [["O", 0.7398, 0.0847, 0.9382], ["Al", 0.0307, 0.6009, 0.7989], ["O", 0.9267, 0.0437, 0.8424], ["O", 0.4599, 0.8926, 0.245], ["Zr", 0.9592, 0.786, 0.9953], ["O", 0.2405, 0.5603, 0.6197], ["Zr", 0.5893, 0.7644, 0.321], ["O", 0.0039, 0.4085, 0.5636], ["Zr", 0.7761, 0.9372, 0.8252], ["O", 0.6004, 0.2295, 0.5813], ["O", 0.8976, 0.7983, 0.8285], ["Zr", 0.0549, 0.3384, 0.949], ["O", 0.1034, 0.1466, 0.9533], ["Zr", 0.6629, 0.05, 0.5463], ["O", 0.6578, 0.814, 0.8854], ["O", 0.4502, 0.7349, 0.423], ["Zr", 0.1921, 0.6584, 0.0667], ["Zr", 0.2795, 0.4254, 0.7617], ["O", 0.3132, 0.7483, 0.9871], ["Zr", 0.1409, 0.9443, 0.1889], ["O", 0.8853, 0.5542, 0.7787], ["O", 0.6797, 0.6719, 0.1973], ["O", 0.8287, 0.9083, 0.0224], ["O", 0.3579, 0.285, 0.1565], ["O", 0.1705, 0.4, 0.3273], ["Zr", 0.853, 0.9697, 0.3377], ["O", 0.1995, 0.3194, 0.626], ["O", 0.8712, 0.6063, 0.5437], ["Zr", 0.4636, 0.7017, 0.8825], ["O", 0.6996, 0.8956, 0.252], ["O", 0.8212, 0.1018, 0.1893], ["Zr", 0.8446, 0.5409, 0.1226], ["O", 0.3145, 0.8553, 0.5608], ["O", 0.1342, 0.2961, 0.1248], ["O", 0.262, 0.5176, 0.1221], ["O", 0.2735, 0.0092, 0.0942], ["O", 0.1201, 0.6385, 0.4369], ["Zr", 0.06, 0.2301, 0.2887], ["Zr", 0.5817, 0.0404, 0.2534], ["O", 0.7517, 0.3982, 0.1424], ["O", 0.1552, 0.2004, 0.4352], ["Zr", 0.6836, 0.8031, 0.0716], ["Zr", 0.0124, 0.7109, 0.3027], ["O", 0.0646, 0.9278, 0.0018], ["Al", 0.5261, 0.1976, 0.7175], ["Al", 0.5094, 0.3149, 0.1546], ["Zr", 0.8929, 0.7802, 0.5743], ["O", 0.0582, 0.8579, 0.523], ["O", 0.5879, 0.9753, 0.0707], ["O", 0.9666, 0.4646, 0.0285], ["O", 0.4373, 0.3246, 0.7398], ["Al", 0.7879, 0.569, 0.4193], ["O", 0.3982, 0.5331, 0.8394], ["O", 0.2169, 0.9641, 0.3508], ["Zr", 0.9225, 0.0771, 0.0346], ["Al", 0.2433, 0.3851, 0.1892], ["O", 0.3791, 0.3118, 0.4646], ["O", 0.8919, 0.2419, 0.9829], ["O", 0.2477, 0.3228, 0.9082], ["O", 0.5989, 0.2186, 0.8542], ["Al", 0.5961, 0.1213, 0.9875], ["Zr", 0.7572, 0.2635, 0.2476], ["O", 0.7477, 0.8037, 0.6757], ["Zr", 0.5555, 0.4167, 0.8612], ["Zr", 0.4177, 0.9168, 0.0408], ["O", 0.6715, 0.6691, 0.4417], ["O", 0.88, 0.7851, 0.3952], ["O", 0.6027, 0.1881, 0.1359], ["O", 0.8555, 0.2635, 0.6349], ["O", 0.7353, 0.0679, 0.7104], ["O", 0.5024, 0.0505, 0.6729], ["O", 0.0844, 0.6803, 0.92], ["O", 0.2946, 0.0721, 0.5585], ["Zr", 0.7473, 0.666, 0.8076], ["Zr", 0.1191, 0.0257, 0.5008], ["O", 0.2755, 0.0794, 0.8215], ["O", 0.7033, 0.1156, 0.3755], ["O", 0.0, 0.6637, 0.1308], ["O", 0.5778, 0.3408, 0.2937], ["O", 0.9889, 0.0721, 0.388], ["Zr", 0.1048, 0.0252, 0.8148], ["O", 0.8865, 0.5705, 0.2994], ["Zr", 0.5413, 0.6579, 0.5722], ["Al", 0.278, 0.2225, 0.5265], ["O", 0.5745, 0.9221, 0.4546], ["Zr", 0.817, 0.4439, 0.6375], ["O", 0.05, 0.0955, 0.1716], ["Zr", 0.3571, 0.9526, 0.718], ["O", 0.1827, 0.8856, 0.7349], ["O", 0.4636, 0.7401, 0.7079], ["O", 0.8045, 0.6725, 0.0018], ["O", 0.4864, 0.5047, 0.5356], ["Zr", 0.1828, 0.7368, 0.5892], ["O", 0.9872, 0.2901, 0.7946], ["O", 0.6734, 0.5739, 0.671], ["Zr", 0.1505, 0.4662, 0.4929], ["O", 0.8148, 0.9575, 0.5124], ["O", 0.9735, 0.8773, 0.2269], ["O", 0.1768, 0.7659, 0.2095], ["O", 0.0399, 0.6941, 0.676], ["Zr", 0.8067, 0.2173, 0.8121], ["O", 0.5273, 0.3862, 0.0215], ["O", 0.5147, 0.7607, 0.0527], ["Al", 0.0193, 0.2683, 0.6454], ["O", 0.6077, 0.5888, 0.894], ["O", 0.1195, 0.4773, 0.8216], ["Zr", 0.2797, 0.1775, 0.0025], ["O", 0.7307, 0.4331, 0.4716], ["O", 0.0661, 0.113, 0.6516], ["O", 0.9119, 0.3058, 0.311], ["Zr", 0.5442, 0.3567, 0.4679], ["O", 0.4396, 0.1064, 0.986], ["O", 0.4299, 0.8924, 0.8685], ["Zr", 0.3881, 0.9346, 0.4128], ["O", 0.7279, 0.3804, 0.7877], ["O", 0.452, 0.0894, 0.3549]]}, "structure_after_r2scan": {"lattice_angstrom": [[11.722, 0.271, -0.009], [0.271, 11.352, -0.114], [-0.009, -0.114, 11.251]], "sites_fractional": [["O", 0.7401, 0.0864, 0.9455], ["Al", 0.0256, 0.5863, 0.795], ["O", 0.9293, 0.0405, 0.8455], ["O", 0.4739, 0.8678, 0.2385], ["Zr", 0.9589, 0.779, 0.9886], ["O", 0.2358, 0.5648, 0.6308], ["Zr", 0.6114, 0.7794, 0.3296], ["O", 0.0022, 0.3816, 0.5715], ["Zr", 0.7837, 0.9394, 0.8217], ["O", 0.5972, 0.2422, 0.6061], ["O", 0.9013, 0.7926, 0.8191], ["Zr", 0.0533, 0.3286, 0.9397], ["O", 0.1047, 0.1436, 0.9542], ["Zr", 0.6587, 0.0721, 0.5487], ["O", 0.6707, 0.8263, 0.8809], ["O", 0.4714, 0.7594, 0.4394], ["Zr", 0.194, 0.654, 0.0622], ["Zr", 0.2793, 0.4252, 0.7625], ["O", 0.316, 0.7483, 0.0001], ["Zr", 0.1419, 0.9363, 0.178], ["O", 0.8816, 0.55, 0.7764], ["O", 0.6901, 0.6856, 0.195], ["O", 0.8346, 0.9076, 0.0268], ["O", 0.362, 0.2933, 0.155], ["O", 0.1704, 0.3971, 0.3438], ["Zr", 0.867, 0.9744, 0.3334], ["O", 0.2371, 0.338, 0.6043], ["O", 0.8747, 0.5886, 0.5391], ["Zr", 0.4505, 0.7061, 0.8794], ["O", 0.7089, 0.9076, 0.257], ["O", 0.8137, 0.1081, 0.2094], ["Zr", 0.8494, 0.5419, 0.1188], ["O", 0.2885, 0.8637, 0.5401], ["O", 0.1448, 0.2816, 0.1367], ["O", 0.2485, 0.5118, 0.1313], ["O", 0.2704, 0.0069, 0.0873], ["O", 0.1152, 0.6405, 0.4409], ["Zr", 0.0609, 0.2229, 0.2952], ["Zr", 0.5822, 0.0544, 0.2605], ["O", 0.7564, 0.4081, 0.1483], ["O", 0.1634, 0.1901, 0.4365], ["Zr", 0.6863, 0.8125, 0.0696], ["Zr", 0.0147, 0.7056, 0.3025], ["O", 0.0672, 0.915, 0.9975], ["Al", 0.5209, 0.198, 0.7335], ["Al", 0.5069, 0.3316, 0.156], ["Zr", 0.9027, 0.7629, 0.5794], ["O", 0.052, 0.8627, 0.5448], ["O", 0.591, 0.9835, 0.0767], ["O", 0.9706, 0.4572, 0.0264], ["O", 0.4322, 0.3251, 0.7583], ["Al", 0.7917, 0.5563, 0.4132], ["O", 0.3886, 0.5385, 0.8434], ["O", 0.219, 0.9616, 0.3382], ["Zr", 0.9151, 0.0778, 0.0398], ["Al", 0.2405, 0.381, 0.2026], ["O", 0.4055, 0.2791, 0.4413], ["O", 0.8885, 0.2401, 0.9882], ["O", 0.2414, 0.3176, 0.9102], ["O", 0.5992, 0.2262, 0.8667], ["Al", 0.596, 0.1267, 0.9956], ["Zr", 0.753, 0.2827, 0.2652], ["O", 0.7541, 0.8022, 0.666], ["Zr", 0.551, 0.4245, 0.8642], ["Zr", 0.4254, 0.9236, 0.0472], ["O", 0.6716, 0.6531, 0.4373], ["O", 0.8847, 0.7858, 0.4021], ["O", 0.6026, 0.2027, 0.1399], ["O", 0.8375, 0.249, 0.6311], ["O", 0.7307, 0.0705, 0.7161], ["O", 0.5026, 0.052, 0.6848], ["O", 0.0863, 0.6674, 0.9131], ["O", 0.3112, 0.0709, 0.5499], ["Zr", 0.7444, 0.669, 0.8034], ["Zr", 0.137, 0.0148, 0.5006], ["O", 0.2719, 0.0718, 0.8137], ["O", 0.6563, 0.1729, 0.3865], ["O", 0.0005, 0.6611, 0.1252], ["O", 0.5734, 0.3767, 0.288], ["O", 0.9988, 0.0693, 0.3982], ["Zr", 0.1091, 0.0155, 0.8233], ["O", 0.8908, 0.5702, 0.2961], ["Zr", 0.5405, 0.65, 0.5697], ["Al", 0.2917, 0.2214, 0.509], ["O", 0.5674, 0.961, 0.4384], ["Zr", 0.8145, 0.4365, 0.6372], ["O", 0.0391, 0.0875, 0.1737], ["Zr", 0.3614, 0.952, 0.7113], ["O", 0.195, 0.8676, 0.7459], ["O", 0.4502, 0.7462, 0.6978], ["O", 0.806, 0.6723, 0.9937], ["O", 0.4818, 0.499, 0.5366], ["Zr", 0.183, 0.7403, 0.6045], ["O", 0.9677, 0.2843, 0.7923], ["O", 0.6788, 0.5713, 0.6617], ["Zr", 0.1366, 0.4669, 0.5082], ["O", 0.8004, 0.9866, 0.4947], ["O", 0.9816, 0.8726, 0.2304], ["O", 0.1737, 0.7582, 0.2094], ["O", 0.0373, 0.6747, 0.6703], ["Zr", 0.7958, 0.2188, 0.8207], ["O", 0.5256, 0.4098, 0.0276], ["O", 0.5261, 0.7667, 0.0343], ["Al", 0.9898, 0.2416, 0.6428], ["O", 0.5998, 0.5991, 0.8758], ["O", 0.1095, 0.4571, 0.8095], ["Zr", 0.2805, 0.1809, 0.0145], ["O", 0.7417, 0.4165, 0.4559], ["O", 0.0724, 0.1058, 0.6549], ["O", 0.9154, 0.3049, 0.3113], ["Zr", 0.5486, 0.3492, 0.4629], ["O", 0.4407, 0.1108, 0.9884], ["O", 0.4238, 0.8936, 0.8709], ["Zr", 0.3886, 0.9304, 0.3975], ["O", 0.7242, 0.3846, 0.7933], ["O", 0.4236, 0.0771, 0.2983]]}, "run_times": ["r²SCAN and HSE06 on the channel's crystal in our DFT code (8 atoms): 8 s on 16 vCPUs (Intel Xeon).", "melt, quench and vibrations of the glass with PET-MAD, 6 runs (116 atoms): 927 to 3,151 s each on 4 vCPUs (AMD EPYC, Intel Xeon).", "r²SCAN relaxation of the glass in our DFT code, 6 runs (116 atoms): 116 to 660 s each on 16 vCPUs (AMD EPYC, Intel Xeon).", "levels of the glass in our DFT code, once with HSE06 and twice with dielectric-dependent PBE0, 6 runs (116 atoms): 345 to 671 s each on 16 vCPUs (AMD EPYC, Intel Xeon).", "melt and quench of the insulator on the channel with PET-MAD, 10 runs (267 atoms): 910 to 1,683 s each on 16 vCPUs (AMD EPYC, Intel Xeon).", "r²SCAN relaxation of the stack in our DFT code, 10 runs (363 atoms): 158 to 674 s each on 16 vCPUs (AMD EPYC, Intel Xeon)."]}